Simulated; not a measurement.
{"formula": "ZnSb4(NH3)6S7", "space_group": "P-1", "property": "electric field gradients and quadrupole couplings", "method": {"name": "r²SCAN+rVV10", "program": "dft", "known_error": "In our tests on 74 crystals, 83 quadrupole couplings of various elements lay typically 10% from the measured ones, and within 25% four times in five, though small ones can be far off."}, "notes": ["The gradients are for atoms at rest. Vzz is the tensor's principal value of largest size. A coupling is the size of eQVzz/h, for the isotope's tabulated quadrupole moment Q (Stone, IAEA, INDC(NDS)-0833, 2021). A site's number counts its element's sites in the structure's order.", "Spin–orbit coupling is left out, which can move the gradients at and beside Sb. In our tests it moved some heavy elements' by next to nothing, and Bi's in Bi₂Se₃ by over half.", "Our tests had no ²H, and no ¹⁴N in a molecule. Where water or a CH₃, NH₃ or NH₄ group turns, a measured coupling is an average, and can be far smaller.", "The remaining notes are on the crystal's structure and ground state.", "The gap in r²SCAN+rVV10 is typically 20 to 30% too narrow, by our tests."], "caution": "Some of these results are doubtful; see the notes after them.", "structure": {"cell": {"a": 7.16, "b": 11.677, "c": 12.421, "alpha": 104.56, "beta": 89.63, "gamma": 99.84}, "sites": [["Zn", "2i", 0.17, 0.2453, 0.3397], ["Sb", "2i", 0.1864, 0.216, 0.815], ["Sb", "2i", 0.2626, 0.5238, 1.0025], ["Sb", "2i", 0.2839, 0.7016, 0.2865], ["Sb", "2i", 0.3772, 0.8851, 0.0635], ["N", "2i", -0.0069, 0.3736, 0.3124], ["N", "2i", 0.0883, 0.8644, 0.6249], ["N", "2i", 0.1366, 0.1481, 0.1628], ["N", "2i", 0.2091, 0.3485, 0.5111], ["N", "2i", 0.3493, 0.1233, 0.372], ["N", "2i", 0.4279, 0.3593, 0.3076], ["H", "2i", 0.0664, 0.1923, 0.1198], ["H", "2i", 0.0503, 0.6293, 0.7664], ["H", "2i", 0.0676, 0.9341, 0.5937], ["H", "2i", 0.0658, 0.4585, 0.3456], ["H", "2i", 0.122, 0.3109, 0.5629], ["H", "2i", 0.1245, 0.6353, 0.6418], ["H", "2i", 0.0624, 0.0629, 0.1471], ["H", "2i", 0.1611, 0.8124, 0.5666], ["H", "2i", 0.1772, 0.8998, 0.6932], ["H", "2i", 0.1849, 0.4336, 0.5203], ["H", "2i", 0.2645, 0.1451, 0.1269], ["H", "2i", 0.2768, 0.0408, 0.3744], ["H", "2i", 0.3452, 0.3562, 0.5401], ["H", "2i", 0.4167, 0.4481, 0.332], ["H", "2i", 0.4478, 0.1068, 0.3132], ["H", "2i", 0.4237, 0.1583, 0.4461], ["H", "2i", 0.4673, 0.651, 0.6424], ["H", "2i", 0.4731, 0.3427, 0.2281], ["S", "2i", 0.0336, 0.6481, 0.9799], ["S", "2i", 0.0579, 0.8429, 0.3471], ["S", "2i", 0.2806, 0.4235, 0.8005], ["S", "2i", 0.3048, 0.6394, 0.4513], ["S", "2i", 0.344, 0.9483, 0.8864], ["S", "2i", 0.4362, 0.1329, 0.6915], ["S", "2i", 0.4663, 0.2835, 0.0151]], "relaxed_in": "r²SCAN+rVV10", "starting_structure": "a calculated one from the Materials Project"}, "values": {"sites": {"Zn": {"Vzz_1e21_V_per_m2": 0.71, "asymmetry": 0.7, "isotope": "67Zn", "quadrupole_coupling_size_MHz": 2.1, "highest_NQR_line_MHz": 0.585}, "Sb1": {"Vzz_1e21_V_per_m2": -22.1, "asymmetry": 0.06, "Vzz_axis": "at 38° to its shortest bond (to S)", "isotope": "121Sb", "quadrupole_coupling_size_MHz": 290, "highest_NQR_line_MHz": 86.8}, "Sb2": {"Vzz_1e21_V_per_m2": -22.7, "asymmetry": 0.47, "Vzz_axis": "at 37° to its shortest bond (to S)", "isotope": "121Sb", "quadrupole_coupling_size_MHz": 298, "highest_NQR_line_MHz": 86.1}, "Sb3": {"Vzz_1e21_V_per_m2": -30.1, "asymmetry": 0.39, "Vzz_axis": "at 40° to its shortest bond (to S)", "isotope": "121Sb", "quadrupole_coupling_size_MHz": 395, "highest_NQR_line_MHz": 115}, "Sb4": {"Vzz_1e21_V_per_m2": -26.7, "asymmetry": 0.41, "Vzz_axis": "at 47° to its shortest bond (to S)", "isotope": "121Sb", "quadrupole_coupling_size_MHz": 351, "highest_NQR_line_MHz": 102}, "N1": {"Vzz_1e21_V_per_m2": -6.28, "asymmetry": 0.09, "isotope": "14N", "quadrupole_coupling_size_MHz": 3.1, "highest_NQR_line_MHz": 2.4}, "N2": {"Vzz_1e21_V_per_m2": -6.15, "asymmetry": 0.09, "isotope": "14N", "quadrupole_coupling_size_MHz": 3.04, "highest_NQR_line_MHz": 2.35}, "N3": {"Vzz_1e21_V_per_m2": -6.42, "asymmetry": 0.06, "isotope": "14N", "quadrupole_coupling_size_MHz": 3.18, "highest_NQR_line_MHz": 2.43}, "N4": {"Vzz_1e21_V_per_m2": -6.05, "asymmetry": 0.13, "isotope": "14N", "quadrupole_coupling_size_MHz": 2.99, "highest_NQR_line_MHz": 2.34}, "N5": {"Vzz_1e21_V_per_m2": -6.23, "asymmetry": 0.1, "isotope": "14N", "quadrupole_coupling_size_MHz": 3.08, "highest_NQR_line_MHz": 2.39}, "N6": {"Vzz_1e21_V_per_m2": -6.23, "asymmetry": 0.08, "isotope": "14N", "quadrupole_coupling_size_MHz": 3.08, "highest_NQR_line_MHz": 2.37}, "H1": {"Vzz_1e21_V_per_m2": 3.51, "asymmetry": 0.09, "isotope": "2H", "quadrupole_coupling_size_MHz": 0.243, "highest_NQR_line_MHz": 0.188}, "H2": {"Vzz_1e21_V_per_m2": 3.44, "asymmetry": 0.1, "isotope": "2H", "quadrupole_coupling_size_MHz": 0.238, "highest_NQR_line_MHz": 0.184}, "H3": {"Vzz_1e21_V_per_m2": 3.59, "asymmetry": 0.09, "isotope": "2H", "quadrupole_coupling_size_MHz": 0.248, "highest_NQR_line_MHz": 0.191}, "H4": {"Vzz_1e21_V_per_m2": 3.32, "asymmetry": 0.11, "isotope": "2H", "quadrupole_coupling_size_MHz": 0.229, "highest_NQR_line_MHz": 0.178}, "H5": {"Vzz_1e21_V_per_m2": 3.41, "asymmetry": 0.09, "isotope": "2H", "quadrupole_coupling_size_MHz": 0.236, "highest_NQR_line_MHz": 0.182}, "H6": {"Vzz_1e21_V_per_m2": 3.57, "asymmetry": 0.09, "isotope": "2H", "quadrupole_coupling_size_MHz": 0.247, "highest_NQR_line_MHz": 0.191}, "H7": {"Vzz_1e21_V_per_m2": 3.64, "asymmetry": 0.09, "isotope": "2H", "quadrupole_coupling_size_MHz": 0.251, "highest_NQR_line_MHz": 0.194}, "H8": {"Vzz_1e21_V_per_m2": 3.3, "asymmetry": 0.1, "isotope": "2H", "quadrupole_coupling_size_MHz": 0.228, "highest_NQR_line_MHz": 0.176}, "H9": {"Vzz_1e21_V_per_m2": 3.52, "asymmetry": 0.1, "isotope": "2H", "quadrupole_coupling_size_MHz": 0.243, "highest_NQR_line_MHz": 0.188}, "H10": {"Vzz_1e21_V_per_m2": 3.62, "asymmetry": 0.08, "isotope": "2H", "quadrupole_coupling_size_MHz": 0.25, "highest_NQR_line_MHz": 0.193}, "H11": {"Vzz_1e21_V_per_m2": 3.52, "asymmetry": 0.1, "isotope": "2H", "quadrupole_coupling_size_MHz": 0.243, "highest_NQR_line_MHz": 0.188}, "H12": {"Vzz_1e21_V_per_m2": 3.39, "asymmetry": 0.09, "isotope": "2H", "quadrupole_coupling_size_MHz": 0.234, "highest_NQR_line_MHz": 0.181}, "H13": {"Vzz_1e21_V_per_m2": 3.3, "asymmetry": 0.1, "isotope": "2H", "quadrupole_coupling_size_MHz": 0.228, "highest_NQR_line_MHz": 0.176}, "H14": {"Vzz_1e21_V_per_m2": 3.36, "asymmetry": 0.1, "isotope": "2H", "quadrupole_coupling_size_MHz": 0.233, "highest_NQR_line_MHz": 0.18}, "H15": {"Vzz_1e21_V_per_m2": 3.55, "asymmetry": 0.1, "isotope": "2H", "quadrupole_coupling_size_MHz": 0.245, "highest_NQR_line_MHz": 0.19}, "H16": {"Vzz_1e21_V_per_m2": 3.48, "asymmetry": 0.08, "isotope": "2H", "quadrupole_coupling_size_MHz": 0.24, "highest_NQR_line_MHz": 0.185}, "H17": {"Vzz_1e21_V_per_m2": 3.55, "asymmetry": 0.09, "isotope": "2H", "quadrupole_coupling_size_MHz": 0.245, "highest_NQR_line_MHz": 0.19}, "H18": {"Vzz_1e21_V_per_m2": 3.45, "asymmetry": 0.09, "isotope": "2H", "quadrupole_coupling_size_MHz": 0.238, "highest_NQR_line_MHz": 0.184}, "S1": {"Vzz_1e21_V_per_m2": -10.5, "asymmetry": 0.94, "isotope": "33S", "quadrupole_coupling_size_MHz": 17.6, "highest_NQR_line_MHz": 10.0}, "S2": {"Vzz_1e21_V_per_m2": -13.6, "asymmetry": 0.67, "isotope": "33S", "quadrupole_coupling_size_MHz": 22.8, "highest_NQR_line_MHz": 12.2}, "S3": {"Vzz_1e21_V_per_m2": -14.9, "asymmetry": 0.49, "isotope": "33S", "quadrupole_coupling_size_MHz": 25.0, "highest_NQR_line_MHz": 13.0}, "S4": {"Vzz_1e21_V_per_m2": 15.1, "asymmetry": 0.05, "isotope": "33S", "quadrupole_coupling_size_MHz": 25.3, "highest_NQR_line_MHz": 12.7}, "S5": {"Vzz_1e21_V_per_m2": -13.1, "asymmetry": 0.52, "isotope": "33S", "quadrupole_coupling_size_MHz": 21.9, "highest_NQR_line_MHz": 11.4}, "S6": {"Vzz_1e21_V_per_m2": -12.1, "asymmetry": 0.85, "isotope": "33S", "quadrupole_coupling_size_MHz": 20.4, "highest_NQR_line_MHz": 11.3}, "S7": {"Vzz_1e21_V_per_m2": 11.6, "asymmetry": 0.55, "isotope": "33S", "quadrupole_coupling_size_MHz": 19.5, "highest_NQR_line_MHz": 10.2}}}, "ground_state": {"method": "r²SCAN+rVV10", "program": "dft", "energy_above_hull_meV_per_atom": 0, "magnetic_order": "none"}, "notes_on_the_results": {"notes": ["By Löwdin's projections, Sb2's p orbital along the axis of Vzz holds 0.94 electrons, and the two across it 0.76 each on average; Sb3's p orbital along the axis of Vzz holds 1.04 electrons, and the two across it 0.75 each on average; Sb4's p orbital along the axis of Vzz holds 1.02 electrons, and the two across it 0.73 each on average. These counts move charge from anions to cations, so they compare only between sites with like neighbours, and to about 0.03 electron. In our tests such counts followed large changes of a gradient, but not always those of about 10%.", "Where the asymmetry is near 1, Vzz's sign and axis say little."]}, "run_times": {"this_property": ["r²SCAN+rVV10 single point with electric field gradients (72 atoms, 48 k-points): 48 s on 16 vCPUs (AMD EPYC).", "r²SCAN+rVV10 single point (72 atoms, 48 k-points): 86 s on 16 vCPUs (AMD EPYC).", "Together these used 36 vCPU-minutes."]}}